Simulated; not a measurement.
{"formula": "Ni4Pt5", "space_group": "C2/m", "property": "magnetic ground state among collinear orders", "method": {"name": "r²SCAN", "program": "dft", "known_error": "On metals of V to Ni other than oxides and halides in our tests, it told rightly whether a magnet has a net moment or is an antiferromagnet in 82 of 96, made strong magnets' net moments 14% too large on average, and gave moments to 13 of 22 that have no magnetic order. Its competing phases and elements may have used one too. Put on one zero, their energies agreed within 0.13 meV per atom in nine of ten, but about one magnetic run in fifty ended in another state."}, "notes": ["The moments are spins alone, and a site's is that within a sphere whose radius is about 0.4 of its atom's shortest bond.", "A label such as Ni1 counts that element's sites, in the structure's order.", "The values with spin–orbit coupling rest on a further run, with no atom moved and the spins started along c. All the others leave it out.", "Moments that are too large can reverse the polarisation's sign, as they do in iron.", "In our tests r²SCAN made most magnetic metals' net moments too large, a few by over half. A weak moment can be several times too large, and even a large one may not be real."], "caution": "Some of these results are doubtful; see the notes after them.", "values": {"magnetic_order": "ferromagnetic", "kind_of_order_is_decided_in_this_method": true, "net_moment_μB_per_formula_unit": 5.61, "magnetisation_T": 0.54, "site_moments_μB": {"Ni1": 0.99, "Ni2": 0.97, "Pt1": 0.36, "Pt2": 0.41, "Pt3": 0.43}, "spin_polarisation_at_fermi_level_percent": -70, "with_spin_orbit": {"sizes_of_spin_moments_μB": {"Ni": 0.94, "Pt": 0.39}, "net_spin_moment_μB_per_formula_unit": 5.38}, "without_it_on_the_same_k_points": {"sizes_of_spin_moments_μB": {"Ni": 0.98, "Pt": 0.41}, "net_spin_moment_μB_per_formula_unit": 5.65}, "list_of_orders": [{"order": "parallel spins", "energy_meV_per_magnetic_atom": 0}, {"order": "spins opposed in all of the Ni2–Ni2 pairs at 2.62 Å, none of the Ni1–Ni2 pairs at 2.66 Å and none of the Ni1–Ni1 pairs at 2.68 Å (0.3 μB on only 3/5 of the Pt)", "energy_meV_per_magnetic_atom": 57}, {"order": "spins opposed in all of the Ni2–Ni2 pairs at 2.62 Å, none of the Ni1–Ni2 pairs at 2.66 Å and half of the Ni1–Ni1 pairs at 2.68 Å (0.1 μB on Pt)", "energy_meV_per_magnetic_atom": 70}]}, "structure": {"cell": {"a": 8.441, "b": 3.76, "c": 8.034, "beta": 108.33}, "sites": [["Ni", "4i", 0.3346, 0, 0.1117], ["Ni", "4i", 0.3363, 0, 0.4435], ["Pt", "2a", 0, 0, 0], ["Pt", "4i", 0.0083, 0, 0.3397], ["Pt", "4i", 0.3227, 0, 0.7762]], "relaxed_in": "r²SCAN", "starting_structure": "a calculated one from the Alexandria database"}, "ground_state": {"method": "r²SCAN", "program": "dft", "energy_above_hull_meV_per_atom": 39}, "notes_on_the_results": {"notes": ["By their coarse meshes of k-points, the list's energies can be several meV off.", "The polarisation is averaged over about 0.1 eV, and is negative since it favours the minority spin.", "This is the lowest state found from 42 collinear starts. The list's distances and energies, per Ni, are from rougher runs with fewer k-points, on the structure relaxed from parallel spins. With the two compared states relaxed and with the full k-points, the best other state lies 53 meV per Ni higher. The list leaves out further states, from +77 up."]}}